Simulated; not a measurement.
{"formula": "SeS", "space_group": "Fddd", "property": "phonon spectrum", "method": {"name": "harmonic phonons by finite displacements in r²SCAN+rVV10", "program": "Our DFT code for the forces and phonopy 4.13 for the interpolation, with our own scripts for the force constants and sums", "known_error": "In our tests of r²SCAN, 11 of 136 crystals with a measured structure had an imaginary mode, and in 7 crystals whose lowest mode was at 20i to 73i cm⁻¹, VASP's lay within 9 cm⁻¹ of it."}, "notes": ["The force constants are from frozen waves at 5 distinct wavevectors, on a superlattice that is at least 10 Å across.", "The LO–TO splitting is from Born charges and ε∞ found by perturbation theory in our DFT code with r²SCAN.", "The zone's boundary is listed only where a wave doubles the cell.", "The dispersion's lines are in the reciprocal axes of the conventional cell, and run from Γ up to the wave that doubles the primitive cell. A point with * is interpolated, which is least sure for the lowest branches, and can make a real mode imaginary. At ζ = 0 the longitudinal modes have their shift for that direction.", "A negative frequency is an imaginary one.", "Wavevectors q are in the reciprocal axes of the conventional cell. After ≡ comes the shortest equivalent one.", "The remaining notes are on the crystal's structure and ground state.", "The gap in r²SCAN+rVV10 is typically 20 to 30% too narrow, by our tests."], "caution": "Some of these results are doubtful; see the notes after them.", "structure": {"origin_choice": 2, "cell": {"a": 5.032, "b": 11.801, "c": 19.114}, "sites": [["Se", "16g", 0.125, 0.125, 0.3066], ["S", "16f", 0.125, 0.2699, 0.125]], "relaxed_in": "r²SCAN+rVV10", "starting_structure": "a calculated one from the Alexandria database"}, "values": {"has_imaginary_modes": true, "most_imaginary_frequency_cm-1": -53, "most_imaginary_at": "Γ", "highest_frequency_cm-1": 395, "optical_frequencies_at_gamma_cm-1": [-53, -23, -3, 22, 25, 26, 55, 123, 128, 183, 186, 186, 192, 306, 306, 350, 353, 359, 360, 394, 395], "frequencies_at_zone_boundary_cm-1": {"q = (0, 0, 1)": [-36, -36, -14, -14, 9, 9, 24, 24, 39, 39, 126, 126, 183, 183, 190, 190, 306, 306, 352, 352, 360, 360, 395, 395], "q = (0, 1, 0)": [-33, -33, -17, -17, 13, 13, 41, 41, 45, 45, 130, 130, 181, 181, 186, 186, 306, 306, 353, 353, 356, 356, 394, 394], "q = (1, 0, 0) ≡ (0, 1, 1)": [-28, -28, -14, -14, 21, 21, 32, 32, 49, 49, 130, 130, 181, 181, 186, 186, 306, 306, 353, 353, 355, 355, 394, 394], "q = (1/2, 1/2, 1/2)": [-22, 11, 17, 18, 29, 34, 37, 38, 79, 81, 81, 85, 192, 194, 195, 200, 354, 356, 357, 358, 364, 364, 365, 366]}, "dispersion_cm-1": {"(ζ, 0, 0)": {"ζ = 0": [-53, -23, -3, 0, 0, 0, 22, 25, 26, 55, 123, 128, 183, 186, 186, 192, 306, 307, 350, 353, 359, 360, 394, 395], "ζ = 1/4*": [-41, -16, -4, 7, 24, 26, 31, 44, 47, 51, 106, 112, 184, 192, 193, 195, 326, 326, 353, 356, 361, 362, 386, 386], "ζ = 1/2*": [-20, -12, 2, 21, 21, 38, 40, 41, 77, 81, 84, 84, 192, 193, 197, 199, 354, 357, 357, 357, 363, 364, 364, 367], "ζ = 3/4*": [-24, -24, -5, 21, 25, 34, 42, 45, 49, 51, 111, 115, 183, 186, 192, 196, 325, 327, 356, 357, 357, 358, 385, 387], "ζ = 1": [-28, -28, -14, -14, 21, 21, 32, 32, 49, 49, 130, 130, 181, 181, 186, 186, 306, 306, 353, 353, 355, 355, 394, 394]}, "(0, ζ, 0)": {"ζ = 0": [-53, -23, -3, 0, 0, 0, 22, 25, 26, 55, 123, 128, 183, 186, 186, 192, 306, 307, 351, 353, 359, 360, 394, 395], "ζ = 1/4*": [-50, -26, -14, 3, 17, 18, 23, 25, 27, 54, 124, 129, 183, 185, 186, 190, 306, 306, 351, 353, 359, 360, 394, 395], "ζ = 1/2*": [-44, -32, -16, -5, 16, 24, 27, 32, 36, 51, 126, 130, 181, 184, 187, 187, 306, 306, 352, 353, 357, 358, 394, 394], "ζ = 3/4*": [-37, -34, -15, -14, 8, 21, 34, 42, 43, 47, 129, 130, 180, 184, 184, 187, 306, 306, 352, 354, 356, 357, 394, 394], "ζ = 1": [-33, -33, -17, -17, 13, 13, 41, 41, 45, 45, 130, 130, 181, 181, 186, 186, 306, 306, 353, 353, 356, 356, 394, 394]}, "(0, 0, ζ)": {"ζ = 0": [-53, -23, -3, 0, 0, 0, 22, 25, 26, 55, 123, 128, 183, 186, 187, 192, 306, 307, 350, 353, 359, 360, 394, 395], "ζ = 1/4*": [-52, -23, -11, -4, 11, 12, 20, 24, 26, 54, 124, 128, 183, 185, 188, 192, 306, 307, 350, 353, 359, 360, 394, 395], "ζ = 1/2*": [-48, -23, -15, -8, 15, 17, 19, 21, 26, 51, 124, 127, 183, 185, 189, 191, 306, 306, 351, 353, 359, 360, 394, 395], "ζ = 3/4*": [-43, -28, -16, -12, 10, 13, 22, 25, 30, 46, 125, 127, 183, 184, 190, 191, 306, 306, 351, 352, 359, 360, 394, 395], "ζ = 1": [-36, -36, -14, -14, 9, 9, 24, 24, 39, 39, 126, 126, 183, 183, 190, 190, 306, 306, 352, 352, 360, 360, 395, 395]}}, "density_of_states": {"bin_width_cm-1": 20, "percent_of_modes": [7, 15, 7, 3, 3, 3, 3, 0, 0, 17, 0, 0, 0, 0, 0, 3, 3, 15, 7, 5], "percent_imaginary": 10.5}, "mean_frequency_cm-1": null, "zero_point_energy_meV_per_atom": null, "vibrational_entropy_J_per_K_mol_atoms": null, "isochoric_heat_capacity_J_per_K_mol_atoms": null}, "ground_state": {"method": "r²SCAN+rVV10", "program": "our DFT code", "energy_above_hull_meV_per_atom": 134, "magnetic_order": "none"}, "notes_on_the_results": {"notes": ["There are imaginary modes at 5 of the 5 wavevectors that were calculated. The lowest calculated mode is 53i cm⁻¹ at Γ. It has 60% of its kinetic energy on S and 40% on Se. S moves furthest. So the crystal would distort at 0 K, unless zero-point motion prevents it. Heat can make such a structure stable, which harmonic phonons can't show.", "The optical frequencies at Γ are without the shift of the longitudinal modes, which takes none above the highest.", "The sums over the modes don't count as values, since they need every mode to be real. With every imaginary mode, which is 10.5% of all, taken as a real one of the same size, the sums over the zone give a mean frequency of 172 cm⁻¹, a zero-point energy of 32.1 meV per atom, and at 298 K an entropy of 44.9 and a heat capacity of 22.8 J/(K·mol of atoms). The lowest gap in the spectrum runs from 131 to 180 cm⁻¹.", "The remaining notes are on the crystal's structure and ground state.", "Another structure of this formula, one built by analogy with a form of TeSe, in space group P1, lies 92 meV per atom below the crystal."]}, "run_times": {"this_property": ["Our DFT code, r²SCAN+rVV10 single point (8 atoms, 96 k-points): 14 s on 4 vCPUs (Intel Xeon).", "Our DFT code, r²SCAN+rVV10 single point, 31 runs: from 5 s (8 atoms, 96 k-points) to 19 s (16 atoms, 48 k-points) on 16 vCPUs, summing to 6.4 min.", "Our DFT code, r²SCAN DFPT permittivity and Born charges with their ground state (8 atoms, 80 k-points, further k-points of its own for the field's response): 18 s on 16 vCPUs (Intel Xeon).", "phonopy, phonon spectrum and thermal properties from given force constants (8 atoms): 3 s on 4 vCPUs (AMD EPYC).", "phonopy, phonon density of states from given force constants (8 atoms): 2 s on 4 vCPUs (AMD EPYC).", "phonopy, phonon dispersion from given force constants (8 atoms): 1 s on 4 vCPUs (AMD EPYC).", "Together these used 1.8 vCPU-hours."]}}